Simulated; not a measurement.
{"reaction": "Ru(allyl)2(cod) + NH3 → Ru(allyl)(NH2)(cod) + propene", "what": "Exchange of allyl in bis(allyl)(1,5-cyclooctadiene)ruthenium with NH3, in the gas", "ligands": {"allyl": "allyl", "cod": "1,5-cyclooctadiene", "NH2": "amido"}, "about": "Each species is calculated as one uncharged molecule in vacuum, in its lowest form found, whatever its form in a real solid, liquid or vapour. Molecules are chosen to fill series, and some have never been made.", "method": {"program": "The DFT code, in Gaussian basis sets, with all electrons and scalar relativity (X2C).", "structures": "Shapes, conformers and spins were searched with the learned potential OrbMol-v2. The lowest few of each spin were then relaxed in PBE0-D3(BJ), which also gave the harmonic vibrations. That used x2c-TZVPPall on C and H, and the energies' basis on other atoms.", "energies": "Single points on those structures, each with a search for lower electronic states, in x2c-TZVPPall (quadruple zeta from K on) with added diffuse functions, and with no counterpoise correction. Open shells are unrestricted, and so is a singlet where that lowers it. Each species has the spin that is lowest in ωB97M-V, which is the main method. ωB97M(2) is a double hybrid. Its second-order term can fail badly for a partly filled d shell, above all in the first row.", "CCSD(T)": "On restricted Hartree–Fock orbitals, in x2c-TZVPPall, plus MP2's change on going to x2c-QZVPPall with added diffuse functions. Hf to Hg instead have cc-pwCVTZ-PP and cc-pwCVQZ-PP, with core potentials. The valence is correlated, with any shells just under it, and the rest is frozen. It isn't extrapolated to a complete basis.", "thermal_terms": "An ideal gas at 1 bar, of rigid rotors with PBE0-D3(BJ)'s unscaled harmonic vibrations. The entropy of modes under about 100 cm⁻¹ is damped by Grimme's formula. Only one conformer counts, so entropies and free energies of floppy molecules are rough. All the methods share these terms, and the spin–orbit shift.", "charges_and_bond_orders": "Intrinsic charges and spin populations come from the DFT code's own form of intrinsic atomic orbitals, and bond orders are Wiberg–Mayer indices in similar orbitals.", "spin_orbit_coupling": "Its shift is that of self-consistent two-component PBE0, in a triple-zeta basis with spin–orbit core potentials on heavy atoms. A light degenerate radical has its first-order lowering instead, and a free F, Cl or Br atom has its hydride's shift plus that lowering (an atom's from the DFT code's built-in PBE atom)."}, "check_against_measurements": "This reaction counts as unchecked, as the check had too few cases like it. On 30 measured exchange enthalpies (nearly all the mean, per ligand, of replacing all of a centre's halides, methyls or hydrides with HF or water), ωB97M-V is off by a mean of 5 kJ/mol (11%), and passes the marks that were set beforehand.", "check_of_the_search": "Of 139 random reactions that were searched again, with 2.5 times the effort and other random starts, 0 of 263 species and 2 of 32 saddles came out over 4 kJ/mol lower. The largest fall in a barrier was 41 kJ/mol (13%). The reaction enthalpies moved by a mean of 0.1 kJ/mol (0.04%). That leaves out 1 whose repeat hadn't ended.", "products_less_reactants": {"enthalpy_at_298_K_kJ_per_mol": {"ωB97M-V": 94.9, "PBE0-D3(BJ)": 88.5, "r²SCAN-D4": 79.3, "ωB97M(2)": 107.1, "CCSD(T)": 95.4}, "agreement": "The 5 values agree on its sign. They span 28 kJ/mol, or 29% of ωB97M-V's.", "its_parts_kJ_per_mol": {"ωB97M-V electronic energy": 98.1, "spin–orbit shift": -0.1, "PBE0-D3(BJ) zero-point energy": -2.7, "heating to 298 K": -0.3}, "PBE0-D3(BJ)_entropy_at_298_K_J_per_mol_K": 58, "ωB97M-V_Gibbs_energy_at_1_bar_kJ_per_mol": {"298 K": 78, "500 K": 67, "700 K": 57}, "D3(BJ)_dispersion's_part_of_PBE0's_value_kJ_per_mol": 18.7}, "barrier": {"path": "One step, in the reactant's spin, in which one molecule of the co-reactant binds to the centre, and passes a hydrogen to the leaving ligand's donor atom. No other mechanism was searched, and one may be faster. Any complex of the two reactants isn't calculated here. Where a Lewis acid meets a base such as NH3 or H2O, the barrier from their complex can be higher by 100 kJ/mol or more.", "search": "It's the lowest found in 32 tries with the learned potential OrbMol-v2, refined in PBE0-D3(BJ). Only the potential's own saddle, which lies close by, was followed downhill to both sides.", "check_against_measurements": "This kind of step is unchecked, as the check had no such case. A check on 9 measured activation energies (of β-hydride elimination from alkyls of B, Al and Ga, and of the decay of SiH4, Si2H6 and GeH4) missed its marks, as only 5 gave a saddle in PBE0. With ωB97M-V added for such saddles, 9 of the same cases give one, and ωB97M-V is off by a mean of 10 kJ/mol (6.3%), and most on Si2H6, whose saddle lies under its products. Its changes between like molecules are 83% off, and too few are clear for a verdict.", "from_the_separate_reactants_to_the_saddle_without_tunnelling": {"enthalpy_at_298_K_kJ_per_mol": {"ωB97M-V": 154.0, "PBE0-D3(BJ)": 144.7, "r²SCAN-D4": 139.0, "ωB97M(2)": 169.4, "CCSD(T)": 161.8}, "agreement": "The 5 values agree on its sign. They span 30 kJ/mol, or 20% of ωB97M-V's.", "its_parts_kJ_per_mol": {"ωB97M-V electronic energy": 165.6, "spin–orbit shift": -0.1, "PBE0-D3(BJ) zero-point energy": -9.1, "heating to 298 K": -2.4}, "PBE0-D3(BJ)_entropy_at_298_K_J_per_mol_K": -134, "ωB97M-V_Gibbs_energy_at_1_bar_kJ_per_mol": {"298 K": 194, "500 K": 223, "700 K": 251}, "D3(BJ)_dispersion's_part_of_PBE0's_value_kJ_per_mol": -10.7}, "saddle_in_PBE0-D3(BJ)": {"imaginary_wavenumber_cm⁻¹": 1252, "breaking": [{"bond": "N–H", "length_Å": 1.406, "order": 0.34}, {"bond": "Ru–C", "length_Å": 2.529, "order": 0.18}], "forming": [{"bond": "C–H", "length_Å": 1.315, "order": 0.49}, {"bond": "Ru–N", "length_Å": 2.09, "order": 0.5}], "moving_hydrogen's_intrinsic_charge_e": 0.24, "centre's_intrinsic_charge_e": 0.82, "atoms_Å": "Ru 0.000 0.000 0.000; C 0.368 -2.109 0.227; C -0.047 -1.597 1.484; C 0.624 -0.547 2.094; H -0.273 -2.844 -0.248; H 1.424 -2.226 0.014; H -1.030 -1.855 1.861; H 1.699 -0.437 2.041; H 0.150 -0.052 2.934; C 0.629 2.300 0.841; C 0.849 3.425 -0.085; C 2.014 4.036 -0.292; H -0.392 2.239 1.207; H 1.284 2.352 1.715; H -0.003 3.741 -0.683; H 2.903 3.762 0.266; H 2.112 4.834 -1.018; C -1.560 1.771 -2.001; C -2.316 1.870 -0.669; C -2.064 0.692 0.240; C -2.114 -0.625 -0.209; C -2.500 -1.039 -1.614; C -1.281 -1.270 -2.504; C -0.133 -0.378 -2.126; C -0.264 0.997 -1.888; H -1.335 2.777 -2.360; H -2.192 1.321 -2.769; H -2.012 2.781 -0.150; H -3.394 1.976 -0.848; H -2.260 0.870 1.295; H -2.326 -1.379 0.538; H -3.161 -0.288 -2.049; H -3.092 -1.955 -1.559; H -1.539 -1.128 -3.562; H -0.953 -2.308 -2.412; H 0.841 -0.737 -2.446; H 0.633 1.596 -2.016; N 2.059 0.260 -0.248; H 1.355 1.342 0.309; H 2.701 -0.307 0.284; H 2.383 0.324 -1.202"}}, "rates": {"method": "Transition-state theory for this one path, with no tunnelling or recrossing, for a free precursor molecule in 100 Pa of the co-reactant. It's capped where the step or its reverse would outrun the collisions of hard spheres 5 Å across. Where the two bind by over about 90 kJ/mol, most of the precursor can be held as their complex, and reacts more slowly than this. It's the forward rate alone, in the high-pressure limit, so a small molecule at a reactor's pressure can be far slower, and a surface far faster. The rates aren't checked against measurements, and an error of 10 kJ/mol changes one 8-fold at 300 °C. The methods share their entropies, whose error can be tenfold too, and isn't in the spread.", "200 °C": {"log10_of_the_rate_per_s": {"ωB97M-V": -14.2, "PBE0-D3(BJ)": -13.2, "r²SCAN-D4": -12.5, "ωB97M(2)": -15.9, "CCSD(T)": -15.0}, "spread_across_methods_in_powers_of_ten": 3.4, "in_ωB97M-V": {"set_by": "the saddle", "ΔH_kJ_per_mol": 155, "log10_of_the_prefactor_of_exp(−ΔH/RT)_per_s": 3.0}}, "300 °C": {"log10_of_the_rate_per_s": {"ωB97M-V": -11.2, "PBE0-D3(BJ)": -10.3, "r²SCAN-D4": -9.8, "ωB97M(2)": -12.6, "CCSD(T)": -11.9}, "spread_across_methods_in_powers_of_ten": 2.8, "in_ωB97M-V": {"set_by": "the saddle", "ΔH_kJ_per_mol": 157, "log10_of_the_prefactor_of_exp(−ΔH/RT)_per_s": 3.1}}, "400 °C": {"log10_of_the_rate_per_s": {"ωB97M-V": -9.0, "PBE0-D3(BJ)": -8.3, "r²SCAN-D4": -7.9, "ωB97M(2)": -10.2, "CCSD(T)": -9.6}, "spread_across_methods_in_powers_of_ten": 2.4, "in_ωB97M-V": {"set_by": "the saddle", "ΔH_kJ_per_mol": 158, "log10_of_the_prefactor_of_exp(−ΔH/RT)_per_s": 3.2}}}, "species": [{"species": "Ru(allyl)2(cod)", "name": "bis(allyl)(1,5-cyclooctadiene)ruthenium", "formula": "C14H22Ru", "spin": "singlet", "spins_tried": ["singlet", "triplet", "quintet"], "starts_relaxed": {"by the learned potential": 62, "by DFT, until clearly higher": 6}, "in_PBE0-D3(BJ)": {"bonds_to_the_centre": [{"ligand": "allyl", "count": 2, "binds": "by 3 of its 3 possible donor atoms", "distances_Å": {"Ru–C": [2.168, 2.202, 2.249]}, "sum_of_those_bonds'_orders": 1.2, "ligand's_intrinsic_charge_e": -0.25}, {"ligand": "cod", "count": 1, "binds": "by 4 of its 4 possible donor atoms", "distances_Å": {"Ru–C": [2.189, 2.19, 2.194, 2.195]}, "sum_of_those_bonds'_orders": 1.79, "ligand's_intrinsic_charge_e": -0.28}], "angles_degrees": {"allyl–Ru–allyl": [106], "allyl–Ru–cod": [127]}, "centre's_charge_e": {"intrinsic": 0.79, "Bader": 0.73}, "dipole_moment_D": 0.2, "highest_filled_level_eV": -6.08, "orbital_gap_eV": 5.86, "zero_point_energy_kJ_per_mol": 861.6, "entropy_at_298_K_J_per_mol_K": 477, "strongest_harmonic_infrared_bands_[cm⁻¹,km/mol]": [[3009, 116], [3064, 96], [3100, 56], [3153, 45], [3165, 94]], "atoms_Å": "Ru 0.000 0.000 0.000; C 0.279 -0.864 2.007; C 1.277 -1.337 1.134; C 0.953 -2.037 -0.038; H 0.585 -0.213 2.819; H -0.595 -1.464 2.225; H 2.284 -0.947 1.237; H 0.149 -2.758 -0.049; H 1.746 -2.222 -0.754; C 0.034 2.129 0.723; C 1.324 1.579 0.671; C 1.856 1.062 -0.525; H -0.341 2.740 -0.086; H -0.386 2.348 1.697; H 1.813 1.328 1.607; H 1.686 1.565 -1.469; H 2.798 0.527 -0.471; C -2.267 1.277 -1.759; C -2.847 1.140 -0.351; C -2.138 0.094 0.465; C -1.844 -1.190 -0.010; C -2.252 -1.700 -1.377; C -1.156 -1.514 -2.427; C -0.286 -0.320 -2.147; C -0.789 0.944 -1.817; H -2.411 2.300 -2.112; H -2.811 0.646 -2.465; H -2.758 2.095 0.170; H -3.921 0.916 -0.395; H -2.246 0.211 1.538; H -1.746 -1.968 0.739; H -3.175 -1.208 -1.690; H -2.500 -2.761 -1.298; H -1.592 -1.432 -3.432; H -0.520 -2.401 -2.446; H 0.692 -0.356 -2.616; H -0.157 1.791 -2.059"}}, {"species": "NH3", "name": "ammonia", "formula": "H3N", "smiles": "N", "spin": "singlet"}, {"species": "Ru(allyl)(NH2)(cod)", "name": "(allyl)(amido)(1,5-cyclooctadiene)ruthenium", "formula": "C11H19NRu", "spin": "singlet", "spins_tried": ["singlet", "triplet", "quintet"], "starts_relaxed": {"by the learned potential": 62, "by DFT, until clearly higher": 6}, "in_PBE0-D3(BJ)": {"bonds_to_the_centre": [{"ligand": "allyl", "count": 1, "binds": "by 3 of its 3 possible donor atoms", "distances_Å": {"Ru–C": [2.115, 2.155, 2.245]}, "sum_of_those_bonds'_orders": 1.44, "ligand's_intrinsic_charge_e": -0.18}, {"ligand": "NH2", "count": 1, "distances_Å": {"Ru–N": 1.944}, "bond_order": 0.79, "relaxed_force_constant_N_per_m": 290, "ligand's_intrinsic_charge_e": -0.36}, {"ligand": "cod", "count": 1, "binds": "by 4 of its 4 possible donor atoms", "distances_Å": {"Ru–C": [2.137, 2.18, 2.197, 2.218]}, "sum_of_those_bonds'_orders": 1.87, "ligand's_intrinsic_charge_e": -0.31}], "angles_degrees": {"N–Ru–allyl": [100], "N–Ru–cod": [128], "allyl–Ru–cod": [130]}, "centre's_charge_e": {"intrinsic": 0.85, "Bader": 0.89}, "dipole_moment_D": 0.56, "highest_filled_level_eV": -5.65, "orbital_gap_eV": 4.24, "zero_point_energy_kJ_per_mol": 740.1, "entropy_at_298_K_J_per_mol_K": 463, "strongest_harmonic_infrared_bands_[cm⁻¹,km/mol]": [[568, 44], [3010, 112], [3068, 99], [3120, 60], [3172, 42]], "atoms_Å": "Ru 0.000 0.000 0.000; C -1.694 0.052 1.472; C -1.005 -1.153 1.519; C -0.842 -1.913 0.324; H -1.642 0.717 2.326; H -2.555 0.176 0.828; H -0.420 -1.392 2.398; H -0.213 -2.794 0.364; H -1.673 -1.981 -0.373; N -1.297 0.921 -1.118; H -1.156 1.085 -2.108; H -2.261 1.123 -0.895; C 2.514 1.529 0.517; C 2.684 1.191 -0.968; C 1.436 0.560 -1.542; C 1.176 -0.804 -1.673; C 2.120 -1.884 -1.228; C 2.732 -1.584 0.139; C 1.752 -0.869 1.047; C 1.660 0.519 1.242; H 3.493 1.625 1.006; H 2.035 2.508 0.605; H 3.546 0.543 -1.126; H 2.895 2.107 -1.523; H 0.874 1.214 -2.198; H 0.465 -1.100 -2.439; H 2.900 -2.033 -1.987; H 1.566 -2.824 -1.179; H 3.653 -1.009 0.037; H 3.029 -2.522 0.613; H 1.434 -1.480 1.883; H 1.299 0.856 2.212"}}, {"species": "propene", "name": "propene", "formula": "C3H6", "smiles": "C=CC", "spin": "singlet"}], "run_times": ["search over shapes, conformers and spins, with the learned potential OrbMol-v2, 4 runs (4 to 37 atoms): 11 to 427 s each on 4 vCPUs (AMD EPYC).", "PBE0-D3(BJ) relaxations and vibrations, in the DFT code, 2 runs (32 to 37 atoms): 863 to 894 s each on 16 vCPUs (AMD EPYC).", "single points in four functionals, with PBE0's charges and bond orders, in the DFT code, 3 runs (32 to 41 atoms): 345 to 606 s each on 16 vCPUs (AMD EPYC).", "PBE0-D3(BJ) relaxations and vibrations, in the DFT code, 2 runs (4 to 9 atoms): 7 to 12 s each on 4 vCPUs (AMD EPYC).", "single points in four functionals, with PBE0's charges and bond orders, in the DFT code, 2 runs (4 to 9 atoms): 15 to 27 s each on 4 vCPUs (AMD EPYC).", "PBE0 single points without and with spin–orbit coupling, in the DFT code, 3 runs (32 to 41 atoms): 31 to 40 s each on 16 vCPUs (AMD EPYC).", "CCSD(T) in a triple-zeta basis, and MP2 in a quadruple-zeta one, in the DFT code, 2 runs (32 to 37 atoms): 108 to 197 s each on one H200.", "PBE0 single points without and with spin–orbit coupling, in the DFT code, 2 runs (4 to 9 atoms): 3 to 4 s each on 4 vCPUs (AMD EPYC).", "CCSD(T) in a triple-zeta basis, and MP2 in a quadruple-zeta one, in the DFT code (4 atoms): 3 s on 4 vCPUs (AMD EPYC).", "CCSD(T) in a triple-zeta basis, and MP2 in a quadruple-zeta one, in the DFT code (9 atoms): 7 s on 8 vCPUs (AMD EPYC).", "search for the saddle point, with the learned potential OrbMol-v2 (41 atoms): 2,087 s on 4 vCPUs (AMD EPYC).", "PBE0-D3(BJ) saddle search and vibrations, in the DFT code (41 atoms): 360 s on 16 vCPUs (AMD EPYC).", "CCSD(T) in a triple-zeta basis, and MP2 in a quadruple-zeta one, in the DFT code (41 atoms): 313 s on one H100."]}